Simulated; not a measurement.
{"formula": "Cs2CuRuCl6", "space_group": "P-3m1", "property": "plasma frequency and Fermi velocity", "method": {"name": "r²SCAN+rVV10", "program": "The DFT code and BoltzTraP2 26.3.1", "known_error": "In our tests on 28 metals, its plasma frequencies missed the measured ones by 13% in the median and were mostly too high, most of all in the magnets Fe and FeSn, at 1.7 and 2.6 times the measured."}, "notes": ["BoltzTraP2 interpolated the bands from 287 irreducible k-points. The sums over the Fermi surface are at 300 K, without spin–orbit coupling. The plasma frequency is Drude's, unscreened. All electrons are taken to have one mean free path λ, which isn't calculated. Correlations that make electrons heavier are left out.", "These are the figures of the magnetic order that is given, and can change much with that order.", "The remaining notes are on the crystal's structure and ground state.", "r²SCAN binds monovalent Cu in halides too weakly against divalent Cu and the metal, by 0.3 to 0.5 eV for each Cu atom in our tests against measurement. So it makes the real CuCl, CuBr and CuI unstable, and halides with less Cu too stable.", "Without a U, r²SCAN+rVV10 can turn an insulating oxide or halide with moments into a metal.", "r²SCAN+rVV10 can give a metal moments that are too large, or that the real one lacks, and can choose the wrong order."], "caution": "Some of these results are doubtful; see the notes after them.", "structure": {"cell": {"a": 7.141, "c": 5.816}, "sites": [["Cs", "2d", "1/3", "2/3", 0.241], ["Cu", "1a", 0, 0, 0], ["Ru", "1b", 0, 0, 0.5], ["Cl", "6i", 0.1589, 0.8411, 0.7343]], "relaxed_in": "r²SCAN+rVV10", "starting_structure": "a calculated one, made by putting other elements into a structure from the Materials Project or the Crystallography Open Database and relaxing it with the learned potential PET-OMat"}, "values": {"plasma_frequency_eV": 0.3, "rms_fermi_velocity_1e5_m_per_s": 0.85, "resistivity_times_mean_free_path_1e-16_ohm_m2": 525, "lowest_plasma_frequency_eV": 0.22, "highest_plasma_frequency_eV": 0.42, "resistivity_times_mean_free_path_along_best_axis_1e-16_ohm_m2": 309, "resistivity_times_mean_free_path_along_worst_axis_1e-16_ohm_m2": 807, "spin_polarisation_of_current_percent": -100}, "ground_state": {"method": "r²SCAN+rVV10", "program": "dft", "energy_above_hull_meV_per_atom": 8, "magnetic_order": "ferromagnetic", "kind_of_order_is_decided_in_this_method": false}, "notes_on_the_results": {"notes": ["The plasma frequency is 0.22 eV in the ab plane and 0.42 along c, with a root mean square of 0.30.", "The resistivity times λ is 807 × 10⁻¹⁶ Ω m² in the ab plane and 309 along c, with a harmonic mean of 525.", "The mean plasma frequency is 0.00 eV for the majority spin and 0.30 eV for the minority spin, which add in squares. In these sums the two spins have 0.00 and 0.12 states per eV and atom. With one relaxation time, the current's spin polarisation is 100%, in favour of the minority spin.", "In this method it has few carriers, whose number rests on a slight overlap of the bands, so these figures are only rough.", "The remaining notes are on the crystal's structure and ground state.", "The magnetic order is undecided, since the lowest states are too close to rank with confidence.", "The Ru ions lie on a symmetry axis and, by a rough count from the net moment, may have their d level partly filled. Uniform strains that split it led to no clearly lower state, but no run started from a Jahn–Teller distortion that alternates from ion to ion. So r²SCAN+rVV10 could have missed a gap that needs such a distortion, or an order of the orbitals or charges.", "The ground state leaves out spin–orbit coupling, which is strong on Ru, and can change or remove the moments, and with them the order and any gap."]}, "run_times": {"this_property": ["r²SCAN+rVV10 single point with band energies, 5 runs (10 atoms, 432 k-points, spin-polarised): from 22 s to 85 s (both of those: bands at 320 k-points) on 16 vCPUs, summing to 4.7 min.", "BoltzTraP2, band interpolation and Boltzmann transport, 3 runs (10 atoms, 6 bands): from 3 s (100 irreducible k-points) to 4 s (51 irreducible k-points) on 4 vCPUs (AMD EPYC), summing to 10 s.", "Together these used 75 vCPU-minutes."]}}